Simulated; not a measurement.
{"formula": "BaSrPt10", "space_group": "Pmmm", "property": "optical response and colour of a metal", "method": {"name": "r²SCAN", "program": "dft", "known_error": "In our tests on 21 metals, its reflectance near 633 nm missed the measured one by 4 percentage points in the median, but by 19 to 28 in copper, TiN and AuAl₂, and in an earlier test by 38 in VN."}, "notes": ["The spectrum is that of independent particles, without local fields or spin–orbit coupling. The free electrons' damping isn't calculated, but taken as 0.1 eV. The transitions between bands are smeared by 0.1 eV, and their lifetimes, which would smooth peaks and dips, are left out.", "A reflectance is a flat surface's at normal incidence, and the colour is that of its mirror reflection in daylight. They and ε are means over polarisations. The film is free-standing and has that mean ε, and the sunlight is AM1.5G. The sphere is far smaller than the wavelength, and a value for a range is a mean over photon energy.", "The lowest plasmon is taken as the first energy at which ε₁ rises through zero with an ε₂ under 2, or under 5 if that zero is sharp. The strongest peak of energy loss can lie far higher. Over 8 eV ε₁ often grazes zero, so the plasmon can be many eV wide, and another zero could have counted. Its energy hasn't been tested against measurement."], "structure": {"cell": {"a": 4.337, "b": 5.509, "c": 9.557}, "sites": [["Ba", "1a", 0, 0, 0], ["Sr", "1g", 0, 0.5, 0.5], ["Pt", "1d", 0.5, 0, 0.5], ["Pt", "1f", 0.5, 0.5, 0], ["Pt", "2q", 0, 0, 0.3368], ["Pt", "2r", 0, 0.5, 0.1705], ["Pt", "4v", 0.5, 0.2516, 0.2539]], "relaxed_in": "r²SCAN", "starting_structure": "a calculated one from the Alexandria database"}, "values": {"unscreened_plasma_energy_of_free_electrons_eV": 4.54, "least_unscreened_plasma_energy_over_polarisations_eV": 4.2, "polarisation_of_plasmon_and_onset": "along a", "lowest_plasmon_eV": 22.6, "interband_onset_eV": null, "reflectance_percent": {"450 nm": 62, "550 nm": 64, "633 nm": 62, "650 nm": 62}, "permittivity_at_633_nm": {"ε1": -6.8, "ε2": 22}, "interband_ε2": {"0.5 eV": 99, "0.75 eV": 53, "1 eV": 45, "1.25 eV": 39, "1.5 eV": 29, "2 eV": 22, "3 eV": 11, "5 eV": 5.6}, "plasmonic_quality_−ε1/ε2_at_633_nm": 0.31, "colour_CIELAB": {"L*": 84, "a*": -2, "b*": 1, "C*": 2}, "sunlight_absorbed_by_an_opaque_piece_percent": 34, "daylight_through_a_10_nm_film_percent": 20, "width_of_hyperbolic_range_eV": 0.0, "absorption_of_a_small_sphere_in_water_um2_per_um3": {"400 to 700 nm": 15, "700 to 1350 nm": 4.3}, "mean_interband_ε2_from_800_to_2500_nm": 49}, "ground_state": {"method": "r²SCAN", "program": "dft", "energy_above_hull_meV_per_atom": 1, "magnetic_order": "none"}, "notes_on_the_results": {"notes": ["The free electrons' plasma energy is 4.54 eV (5.1 along a, 4.2 along b and 4.2 along c). The plasmon is given for light polarised along a, where the crystal conducts best. That polarisation's ε₁ first rises through zero at 6.96 eV, but with an ε₂ of 2.7 that is too damped to count as a plasmon. With such a loss a zero counts only if its width is under a fifth of its energy, and this one's width is 3.37 eV. The lowest zero that is sharp, or has little loss, is the plasmon at 22.60 eV.", "For light polarised along a, the ε₂ of the transitions between bands is already over 1 at 0.3 eV, the lowest energy that is looked at, so no onset is given. A clear window, in which it stays under 1 just above the plasmon, is looked for only where the plasmon lies under 5 eV.", "At 633 nm, by axis, ε is −19 + 22i along a, −0.81 + 22i along b and −1.2 + 22i along c. Depending on the polarisation, it reflects 74% along a, 56% along b and 56% along c, a contrast of 18 points.", "The absorption of a small sphere of it in water has no strong, clear peak between 0.5 and 5 eV, but rises to 88 μm² per μm³ by 5 eV. The sphere's plasmon needs ε₁ near −3.5 and a small ε₂.", "From 6.46 eV to 6.96 eV, ε₁ is negative for one polarisation and positive for another. But to count as hyperbolic it has to be larger in size than ε₂ in both, and no such range is 0.05 eV wide. Within that stretch it comes nearest at 6.54 eV, where ε is −0.19 + 3.0i along a, 0.22 + 3.6i along b and 0.08 + 3.5i along c."]}, "run_times": {"this_property": ["r²SCAN single point with independent-particle optics (12 atoms, 240 k-points, 60-point k-mesh for the optics, 229 bands, k·p interpolation between the k-points): 2.8 min on 4 vCPUs (AMD EPYC)."]}}